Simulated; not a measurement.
{"formula": "Hf6CrSi2", "space_group": "P-62m", "property": "Bader charges", "method": {"name": "r²SCAN, with Bader's analysis of the density", "program": "our DFT code", "known_error": "In our tests on over 100 crystals, our DFT code's and VASP's mean charges of an element differed by 0.01 e in the median, and by about 0.3 e at most, in perchlorates, where our DFT code's match a calculation with all the electrons."}, "notes": ["Sites are numbered by element in the order of the structure's list, and are given only where an element's atoms differ by 0.05 e or more.", "A Bader charge is not an oxidation state: in a salt it's usually smaller, and in an alloy it also counts how the atoms share the space.", "Our own script averages the atoms' charges, and gives any maximum of the density on a bond between two like atoms of a non-metal or metalloid to those atoms.", "Electrons between the atoms, as in an electride, count as an atom's unless the density has a maximum there.", "The values leave out spin–orbit coupling.", "The remaining notes are on the crystal's structure and ground state.", "r²SCAN puts the magnetic metals Cr, Fe and Co too low in energy beside many of their compounds, so one that has been made can seem unstable, most of all where that element is among its competing phases.", "r²SCAN can give a metal moments that are too large, or that the real one lacks, and can choose the wrong order."], "caution": "The crystal's structure or ground state is in some doubt; see the notes after the results.", "values": {"mean_charges_e": {"Hf": 0.98, "Cr": -1.82, "Si": -2.02}, "charges_of_unlike_sites_e": {"Hf1": 1.1, "Hf2": 0.85}, "mean_basin_volumes_Å3": {"Hf": 16.9, "Cr": 21.0, "Si": 24.5}}, "structure": {"cell": {"a": 7.357, "c": 3.659}, "sites": [["Hf", "3f", 0.4068, 0, 0], ["Hf", "3g", 0.7448, 0, 0.5], ["Cr", "1a", 0, 0, 0], ["Si", "2d", "1/3", "2/3", 0.5]], "relaxed_in": "r²SCAN", "starting_structure": "a guess, made by putting other elements into a known structure and scaling its cell"}, "ground_state": {"method": "r²SCAN", "program": "our DFT code", "energy_above_hull_meV_per_atom": 145, "magnetic_order": "antiferromagnetic"}, "notes_on_the_results": {"notes": ["The remaining notes are on the crystal's structure and ground state.", "A non-collinear magnetic order, of which none was calculated, is likely to be lower."]}, "run_times": {"this_property": ["Our DFT code, r²SCAN single point with Bader charges (18 atoms, 245 k-points, spin-polarised): 2.0 min on 16 vCPUs (AMD EPYC)."]}}